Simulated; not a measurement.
{"formula": "SrFeAlO4", "space_group": "I-4", "property": "Bader charges", "method": {"name": "r²SCAN+U (U = 2.5 eV on Fe), with Bader's analysis of the density", "program": "our DFT code", "known_error": "In our tests on over 100 crystals, our DFT code's and VASP's mean charges of an element differed by 0.01 e in the median, and by about 0.3 e at most, in perchlorates, where our DFT code's match a calculation with all the electrons."}, "notes": ["A Bader charge is not an oxidation state: in a salt it's usually smaller, and in an alloy it also counts how the atoms share the space.", "Our own script averages the atoms' charges, and gives any maximum of the density on a bond between two like atoms of a non-metal or metalloid to those atoms.", "The remaining notes are on the crystal's structure and ground state.", "In our tests on oxides, the gap in r²SCAN with a U missed measured ones by 0.5 eV on average, and was about as often too wide as too narrow.", "r²SCAN+U can choose the wrong magnetic order, or give one to a crystal that really has none."], "values": {"mean_charges_e": {"Sr": 1.65, "Fe": 1.76, "Al": 2.56, "O": -1.49}, "mean_basin_volumes_Å3": {"Sr": 18.2, "Fe": 9.4, "Al": 3.6, "O": 18.2}}, "structure": {"cell": {"a": 5.365, "c": 7.281}, "sites": [["Sr", "2a", 0, 0, 0], ["Fe", "2c", 0, 0.5, 0.25], ["Al", "2b", 0, 0, 0.5], ["O", "8g", 0.152, 0.2333, 0.3708]], "relaxed_in": "r²SCAN+U (U = 2.5 eV on Fe)", "starting_structure": "a calculated one from the Alexandria database"}, "ground_state": {"method": "r²SCAN+U", "program": "our DFT code", "energy_above_hull_meV_per_atom": 108, "magnetic_order": "antiferromagnetic"}, "run_times": {"this_property": ["Our DFT code, r²SCAN+U single point with Bader charges (14 atoms, 192 k-points, spin-polarised): 19 s on 16 vCPUs (AMD EPYC)."]}}